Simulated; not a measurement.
{"formula": "K3Ba2F8", "space_group": "Cmmm", "property": "magnetic ground state among collinear orders", "method": {"name": "r²SCAN", "program": "dft", "known_error": "On oxides and halides that come out as metals without a U in our tests, it told rightly whether a magnet has a net moment or is an antiferromagnet in 25 of 44, and gave moments to 32 of 38 that have no magnetic order. Its competing phases and elements may have used any of our builds. Put on one zero, their energies agreed within 0.13 meV per atom in nine of ten, but about one magnetic run in fifty ended in another state."}, "notes": ["The moments are spins alone, and a site's is that within a sphere whose radius is about 0.4 of its atom's shortest bond.", "A label such as F1 counts that element's sites, in the structure's order.", "r²SCAN can give a metal moments that are too large, or that the real one lacks, and can choose the wrong order."], "caution": "Some of these results are doubtful; see the notes after them.", "values": {"magnetic_order": "ferromagnetic", "kind_of_order_is_decided_in_this_method": false, "net_moment_μB_per_formula_unit": 1.0, "magnetisation_T": 0.047, "site_moments_μB": {"F1": 0.22, "F2": 0.04, "F3": 0.13}, "spin_polarisation_at_fermi_level_percent": -100, "whole_band_gap_of_the_insulating_spin_eV": 7.63, "list_of_orders": [{"order": "parallel spins", "energy_meV_per_magnetic_atom": 0}, {"order": "spins opposed in all of the F1–F1 pairs at 3.23 Å, none at 4.34 Å and none at 5.45 Å", "energy_meV_per_magnetic_atom": 0.0}, {"order": "spins opposed in all of the F1–F1 pairs at 3.23 Å, none at 4.34 Å and all at 5.45 Å", "energy_meV_per_magnetic_atom": 0.2}, {"order": "spins opposed in none of the F1–F1 pairs at 3.23 Å, none at 4.34 Å and all at 5.45 Å", "energy_meV_per_magnetic_atom": 0.2}]}, "structure": {"cell": {"a": 8.768, "b": 12.945, "c": 4.34}, "sites": [["K", "2a", 0, 0, 0], ["K", "4h", 0.278, 0, 0.5], ["Ba", "4i", 0, 0.2649, 0], ["F", "4j", 0, 0.1249, 0.5], ["F", "4j", 0, 0.3706, 0.5], ["F", "8p", 0.2338, 0.1283, 0]], "relaxed_in": "r²SCAN", "starting_structure": "a calculated one from the Alexandria database"}, "ground_state": {"method": "r²SCAN", "program": "dft", "energy_above_hull_meV_per_atom": 81}, "notes_on_the_results": {"notes": ["By their coarse meshes of k-points, the list's energies can be several meV off.", "The polarisation is averaged over about 0.1 eV, and is negative since it favours the minority spin.", "The magnetic order is undecided, since the lowest states are too close to rank with confidence. One of them has opposed spins and no net moment, and the values are for another.", "This is the lowest state found from 14 collinear starts. The list's distances and energies, per magnetic atom, are from rougher runs with fewer k-points, on the structure relaxed from parallel spins. With the full k-points, and relaxed only where that promised a gain, the best other state lies within 0.1 meV per magnetic atom of it. The list leaves out further states, from +0.5 up. The atoms that count as magnetic here are 3/4 of the F.", "It is a half-metal, with its gap in the majority spin. The crystal's carriers and moments are those of holes in its anions' p bands. A functional without exact exchange spreads such holes too far, and so can a hybrid on the same symmetric structure. A real crystal would probably trap them, on single anions or in bonds between two, and not be a magnetic metal."]}}